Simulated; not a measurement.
{"layers_of": "Cp", "formula": "C5H5", "series": "Only the coverage changes.", "abbreviations": {"Cp": "cyclopentadienyl, C5H5"}, "face": "Ru(10-11)", "about": "Part of a network of reactions for the thermal atomic layer deposition of Ru on itself. The slab was cut from the crystal at rev-vdW-DF2's lattice (a = 2.711, c = 4.276 Å), and is 6.5 Å thick, with its lowest 50% of atoms held. In rev-vdW-DF2 its surface energy is 10% above that of the lowest face that was tried, (0001). In rev-vdW-DF2's tests of this slab with Cl, CO and an adatom, a finer k-mesh than the energies' moved an energy of adsorption by up to 0.02 eV (1.0%), a wider cell (where the site was the same) by 0.008 eV (0.4%), and more held layers by 0.09 eV (4.8%), where the percentages are of those energies' mean size.", "method": "Plane-wave PAW DFT in our DFT code. rev-vdW-DF2 made the structures and vibrations, from starts that learned potentials proposed, and r²SCAN+rVV10, optB88-vdW and RPBE are single points on those structures. optB88-vdW is close kin to rev-vdW-DF2, so their agreement shows little. RPBE has no dispersion, so it binds large fragments too weakly, to the slab and to each other. A star marks what is adsorbed. Energies are electronic, with no zero-point energy unless they say so. PET-MAD ran with D3 dispersion. The slab is Ru56, with its lowest 28 atoms held, in a cell of 0.93 nm² by 25 Å, with a dipole correction. Its k-mesh is 2×2 shifted for structures and 3×3 for energies, which are extrapolated from a Gaussian smearing of 0.2 eV. Each energy had a search for lower electronic states. rev-vdW-DF2's also tested for a magnet, and the other methods have spin only where it found one. Each layer is the lowest that was found with every copy whole and touching the slab, and with no atom of the slab over about 1.8 Å from its site. It has to repeat with the cell, so an order that doesn't fit is missed. Copies may not come within bonding distance, of about 1.25 single bonds, except by metal, Si or B atoms, or as bare P. Nothing here tests a layer against breaking up, or against a compound of the film. The cell holds only a few copies, and some counts can't pack evenly in it. So where the binding jumps, and by how much, depends on the cell as well as on the ligand. ", "known_errors": ["Against 9 binding energies of H, O and small molecules on Ru, Rh and Ir, derived from measurements, the mean absolute error was 0.33 eV (29% of the mean size) in rev-vdW-DF2, 0.49 (43%) in r²SCAN+rVV10, 0.33 (29%) in optB88-vdW and 0.29 (25%) in RPBE. In rev-vdW-DF2, all of them were too strong. RPBE's error is mostly that of NH₃ and two alkanes, which it binds too weakly or not at all. In rev-vdW-DF2, 7 differences between them of over 0.2 eV (0.61 on average) were 25% off, and 100% had the right sign. So rev-vdW-DF2 missed our pass mark (0.2 eV and 25%, with differences under 50% off and 85% right in sign). Trends between faces are barely tested. No measured case had a halogen, a precursor or a large ligand, or was on Mo or a compound.", "Against the 7 densest layers seen in vacuum on Ru and Rh, the mean absolute error was 0.10 of a layer (17% of the mean size) in rev-vdW-DF2, 0.14 (23%) in r²SCAN+rVV10, 0.10 (17%) in optB88-vdW and 0.08 (14%) in RPBE. Ours end where one more molecule binds by under 30 kT, partly at assumed temperatures, and Cl's and Br's were 56% and 31% too dense in rev-vdW-DF2, though slow sticking may limit the measured ones. Against 2 measured falls of binding with coverage on Ru, the mean absolute error was 0.18 eV (41% of the mean size) in rev-vdW-DF2, 0.15 (34%) in r²SCAN+rVV10, 0.18 (40%) in optB88-vdW and 0.07 (16%) in RPBE. So rev-vdW-DF2 met our pass mark (20% in the layers, and 0.2 eV and 50% in the falls). No measured case was of a large ligand, or on Mo or a compound.", "For 42 random fragments and faces, a search twice as long from another seed differed by 0.010 eV a copy on average over 216 counts (4% of their mean change with coverage), and 0.24 at worst, where no atom of the slab had moved by over 0.8 Å. Where one had, it was 0.037 eV a copy on average over 69 counts (11% of their mean change with coverage), and 0.23 at worst.", "In 54 random cases with no spin in the narrower cells, VASP's r²SCAN+rVV10 gave the changes in a copy's mean energy with coverage within 0.011 eV of this program's on average (2.4% of their mean size), and 0.05 eV at worst."], "search": "At each count the learned potential PET-MAD began 80 to 96 relaxations, of ordered and random arrangements and of changes to the lowest. Another learned potential also ranked the lowest, with short anneals. DFT relaxed up to 5 of each count, and a lower one may exist.", "reaction": "5 CH4(g) → (Cp)* + 7.5 H2(g)", "how_to_read": "A further copy's energy is the mean for those added since the row before. Structures have z from the clean slab's highest atom, and leave out H. Distances between copies leave out H.", "clean_face_in_rev-vdW-DF2": {"sides_Å": [[9.76, 0.0], [-4.88, 9.49]], "repeats_of_its_smallest_cell": 7, "work_function_eV": 5.2, "highest_atoms_Å": "Ru 1.23 8.14 -2.28; Ru 1.23 5.43 -2.28; Ru 6.10 6.79 -2.28; Ru 1.23 2.72 -2.28; Ru 6.10 4.07 -2.28; Ru 1.23 0.01 -2.28; Ru 6.10 1.36 -2.28; Ru 3.48 6.78 -1.94; Ru 3.48 4.07 -1.94; Ru -1.40 5.43 -1.94; Ru 3.48 1.36 -1.94; Ru -1.40 2.72 -1.94; Ru -1.40 8.14 -1.94; Ru 8.35 0.00 -1.94; Ru 0.13 6.78 -0.28; Ru 0.13 4.07 -0.28; Ru 5.01 5.43 -0.28; Ru 0.13 1.36 -0.29; Ru 5.01 2.72 -0.28; Ru 5.01 8.14 -0.29; Ru 5.01 0.01 -0.28; Ru 2.35 8.14 0.00; Ru 2.35 5.43 0.00; Ru -2.53 6.78 0.00; Ru 2.35 2.72 0.00; Ru 7.22 4.07 0.00; Ru 2.35 0.01 0.00; Ru 7.22 1.36 0.00"}, "layers": [{"copies": 1, "per_nm²": 1.1, "each_further_copy_eV": {"rev-vdW-DF2": 3.27, "r²SCAN+rVV10": 3.7, "optB88-vdW": 3.47, "RPBE": 5.35, "range": "2.08 eV, 53% of their mean size (0.43 eV without RPBE)", "signs": "agree"}, "in_rev-vdW-DF2": {"copies_by_their_bonds": {"C to 1 Ru (×3); C to 2 Ru (×2)": 1}, "bonds_to_the_slab_Å": {"C–Ru": "2.16 to 2.38"}, "mean_bader_charge_e": -0.54, "work_function_eV": 4.37, "largest_move_of_a_slab_atom_Å": 0.11, "structure_Å": "C 1.33 5.43 1.99; C 0.46 4.24 1.87; C -0.92 4.68 1.64; C -0.93 6.17 1.64; C 0.45 6.62 1.87"}}, {"copies": 2, "per_nm²": 2.2, "each_further_copy_eV": {"rev-vdW-DF2": 3.58, "r²SCAN+rVV10": 4.09, "optB88-vdW": 3.58, "RPBE": 5.49, "range": "1.91 eV, 46% of their mean size (0.51 eV without RPBE)", "signs": "agree"}, "mean_of_all_copies_eV": {"rev-vdW-DF2": 3.42, "r²SCAN+rVV10": 3.9, "optB88-vdW": 3.52, "RPBE": 5.42}, "in_rev-vdW-DF2": {"copies_by_their_bonds": {"C to 1 Ru (×5)": 2}, "bonds_to_the_slab_Å": {"C–Ru": "2.13 to 2.35"}, "to_the_nearest_other_copy_Å": "3.33", "mean_bader_charge_e": -0.43, "work_function_eV": 3.98, "largest_move_of_a_slab_atom_Å": 0.11, "structure_Å": "C 1.56 5.37 2.07; C 2.55 4.31 2.10; C 1.87 3.01 2.07; C 0.44 3.30 1.97; C 0.24 4.72 1.95; C -3.73 9.25 2.01; C -4.47 7.99 1.89; C -3.48 6.90 2.07; C -2.18 7.50 2.19; C -2.33 8.96 2.18"}}, {"copies": 3, "per_nm²": 3.2, "each_further_copy_eV": {"rev-vdW-DF2": 4.08, "r²SCAN+rVV10": 4.61, "optB88-vdW": 4.27, "RPBE": 6.63, "range": "2.55 eV, 52% of their mean size (0.53 eV without RPBE)", "signs": "agree"}, "mean_of_all_copies_eV": {"rev-vdW-DF2": 3.64, "r²SCAN+rVV10": 4.13, "optB88-vdW": 3.77, "RPBE": 5.82}, "in_rev-vdW-DF2": {"copies_by_their_bonds": {"C to 1 Ru (×4); C to 2 Ru": 2, "C to 1 Ru (×2); C to 2 Ru (×3)": 1}, "bonds_to_the_slab_Å": {"C–Ru": "2.14 to 2.43"}, "to_the_nearest_other_copy_Å": "3.24 to 3.56", "mean_bader_charge_e": -0.58, "work_function_eV": 3.71, "largest_move_of_a_slab_atom_Å": 0.11, "structure_Å": "C 5.11 2.06 1.81; C 4.68 0.64 1.82; C 3.21 0.64 1.99; C 2.76 2.04 2.05; C 3.92 2.90 1.88; C 5.12 8.81 1.81; C 3.96 7.93 1.89; C 2.76 8.73 2.06; C 3.15 10.15 1.99; C 4.63 10.20 1.81; C -2.27 4.70 2.10; C -2.26 6.17 2.10; C -0.88 6.61 1.83; C -0.02 5.41 1.72; C -0.91 4.23 1.83"}}, {"copies": 4, "per_nm²": 4.3, "each_further_copy_eV": {"rev-vdW-DF2": 7.01, "r²SCAN+rVV10": 7.51, "optB88-vdW": 7.16, "RPBE": 9.51, "range": "2.50 eV, 32% of their mean size (0.50 eV without RPBE)", "signs": "agree"}, "mean_of_all_copies_eV": {"rev-vdW-DF2": 4.48, "r²SCAN+rVV10": 4.98, "optB88-vdW": 4.62, "RPBE": 6.74}, "in_rev-vdW-DF2": {"copies_by_their_bonds": {"C to 1 Ru (×2); C to 2 Ru (×3)": 2, "C to 1 Ru (×5)": 1, "C to 2 Ru (×2); H to 1 Ru (×2)": 1}, "bonds_to_the_slab_Å": {"C–Ru": "2.13 to 2.46", "H–Ru": "1.89"}, "to_the_nearest_other_copy_Å": "2.94 to 3.23", "mean_bader_charge_e": -0.54, "work_function_eV": 3.72, "largest_move_of_a_slab_atom_Å": 0.13, "structure_Å": "C -3.49 4.25 2.05; C -2.14 4.68 2.24; C -2.14 6.14 2.24; C -3.49 6.59 2.06; C -4.38 5.42 1.88; C 9.95 -0.05 1.70; C 9.50 1.34 1.82; C 8.07 1.33 2.01; C 7.62 -0.05 1.92; C 8.78 -0.94 1.76; C 3.90 2.28 1.76; C 2.75 1.38 1.92; C 3.20 0.00 2.01; C 4.63 0.00 1.82; C 5.07 1.39 1.70; C 1.71 6.54 3.04; C 2.08 5.39 3.75; C 1.68 4.25 3.04; C 1.05 4.67 1.81; C 1.07 6.14 1.81"}}], "denser_layers": "With 5 copies PET-MAD's relaxations left no such layer: two copies came within bonding distance (21 starts); a copy rose out of contact with the slab (11 starts). DFT didn't try that count. Beyond 3 in the cell further copies bind over 3.5 eV more weakly than a lone one in rev-vdW-DF2, so those rows are forced packings. A real layer may saturate well before that.", "whether_the_methods_agree_on_further_copies": {"margin_eV": 0.05, "on_each_member's_sign": {"agree": 4, "disagree": 0}, "on_each_pair's_order": {"agree": 6, "disagree": 0}}, "run_times": ["a search for a fragment's layers with the learned potential PET-MAD (126 atoms): 1,395 s on 16 vCPUs (Intel Xeon).", "anneals by molecular dynamics, and relaxations with a learned potential, and not DFT, 4 runs (66 to 96 atoms): 104 to 142 s each on one shared H100.", "relaxations with a learned potential, and not DFT, 4 runs (66 to 96 atoms): 1 to 3 s each on one shared H100.", "rev-vdW-DF2 relaxation of a slab in our DFT code, 19 runs (56 to 96 atoms): 27 to 329 s each on 16 vCPUs (AMD EPYC, Intel Xeon).", "rev-vdW-DF2 single point on a slab in our DFT code, with a search for lower electronic states, 6 runs (56 to 96 atoms): 19 to 438 s each on 16 vCPUs (AMD EPYC, Intel Xeon).", "r²SCAN+rVV10 single point on a slab in our DFT code, with a search for lower electronic states, 5 runs (56 to 96 atoms): 107 to 282 s each on 16 vCPUs (AMD EPYC, Intel Xeon).", "optB88-vdW single point on a slab in our DFT code, with a search for lower electronic states, 5 runs (56 to 96 atoms): 49 to 144 s each on 16 vCPUs (AMD EPYC, Intel Xeon).", "RPBE single point on a slab in our DFT code, with a search for lower electronic states, 5 runs (56 to 96 atoms): 29 to 145 s each on 16 vCPUs (AMD EPYC, Intel Xeon)."]}